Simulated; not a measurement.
{"formula": "Sm(IO3)3·2H2O", "space_group": "P-1", "property": "electric field gradients and quadrupole couplings", "method": {"name": "r²SCAN+rVV10", "program": "our DFT code", "known_error": "In our tests on 74 crystals, 83 quadrupole couplings of various elements lay typically 10% from the measured ones, and within 25% four times in five, though small ones can be far off."}, "notes": ["The gradients are for atoms at rest. Vzz is the tensor's principal value of largest size. A coupling is the size of eQVzz/h, for the isotope's tabulated quadrupole moment Q (Stone, IAEA, INDC(NDS)-0833, 2021). A site's number counts its element's sites in the structure's order.", "Spin–orbit coupling is left out, which can move the gradients at and beside I. In our tests it moved some heavy elements' by next to nothing, and Bi's in Bi₂Se₃ by over half.", "Our tests had no ²H. Where water or a CH₃, NH₃ or NH₄ group turns, a measured coupling is an average, and can be far smaller.", "Any hyperfine field from the 4f moments of Sm is left out.", "The remaining notes are on the crystal's structure and ground state.", "Sm is calculated as trivalent, with its 4f electrons held in the core, so their moment and levels are left out. Its PAW file is pslibrary's, regenerated with an added f projector that was set by agreement with VASP.", "Sm's empty 4f level may really lie below the conduction band, and narrow the gap.", "The gap in r²SCAN+rVV10 is usually too narrow, unless a real 4f level lies inside it.", "The ground state's values with spin–orbit coupling are our DFT code's without it, plus the changes that VASP finds in r²SCAN, since our DFT code can't add it with our PAW files that hold 4f electrons in the core."], "caution": "Some of these results are doubtful; see the notes after them.", "values": {"sites": {"Sm": {"Vzz_1e21_V_per_m2": null}, "H1": {"Vzz_1e21_V_per_m2": 3.58, "asymmetry": 0.11, "isotope": "2H", "quadrupole_coupling_size_MHz": 0.247, "highest_NQR_line_MHz": 0.193}, "H2": {"Vzz_1e21_V_per_m2": 3.41, "asymmetry": 0.11, "isotope": "2H", "quadrupole_coupling_size_MHz": 0.236, "highest_NQR_line_MHz": 0.184}, "H3": {"Vzz_1e21_V_per_m2": 3.88, "asymmetry": 0.11, "isotope": "2H", "quadrupole_coupling_size_MHz": 0.268, "highest_NQR_line_MHz": 0.208}, "H4": {"Vzz_1e21_V_per_m2": 3.27, "asymmetry": 0.12, "isotope": "2H", "quadrupole_coupling_size_MHz": 0.226, "highest_NQR_line_MHz": 0.177}, "I1": {"Vzz_1e21_V_per_m2": -54.7, "asymmetry": 0.1, "Vzz_axis": "at 58° to its shortest bond (to O)", "isotope": "127I", "quadrupole_coupling_size_MHz": 909, "highest_NQR_line_MHz": 272}, "I2": {"Vzz_1e21_V_per_m2": -56.1, "asymmetry": 0.07, "Vzz_axis": "at 60° to its shortest bond (to O)", "isotope": "127I", "quadrupole_coupling_size_MHz": 933, "highest_NQR_line_MHz": 280}, "I3": {"Vzz_1e21_V_per_m2": -54.8, "asymmetry": 0.08, "Vzz_axis": "at 60° to its shortest bond (to O)", "isotope": "127I", "quadrupole_coupling_size_MHz": 912, "highest_NQR_line_MHz": 273}, "O1": {"Vzz_1e21_V_per_m2": 14.5, "asymmetry": 0.12, "isotope": "17O", "quadrupole_coupling_size_MHz": 9.0, "highest_NQR_line_MHz": 2.69}, "O2": {"Vzz_1e21_V_per_m2": 14.0, "asymmetry": 0.22, "isotope": "17O", "quadrupole_coupling_size_MHz": 8.65, "highest_NQR_line_MHz": 2.57}, "O3": {"Vzz_1e21_V_per_m2": 14.2, "asymmetry": 0.18, "isotope": "17O", "quadrupole_coupling_size_MHz": 8.81, "highest_NQR_line_MHz": 2.63}, "O4": {"Vzz_1e21_V_per_m2": 14.1, "asymmetry": 0.02, "isotope": "17O", "quadrupole_coupling_size_MHz": 8.75, "highest_NQR_line_MHz": 2.62}, "O5": {"Vzz_1e21_V_per_m2": -14.4, "asymmetry": 0.73, "isotope": "17O", "quadrupole_coupling_size_MHz": 8.91, "highest_NQR_line_MHz": 2.47}, "O6": {"Vzz_1e21_V_per_m2": 13.9, "asymmetry": 0.05, "isotope": "17O", "quadrupole_coupling_size_MHz": 8.61, "highest_NQR_line_MHz": 2.58}, "O7": {"Vzz_1e21_V_per_m2": -12.4, "asymmetry": 0.85, "isotope": "17O", "quadrupole_coupling_size_MHz": 7.66, "highest_NQR_line_MHz": 2.08}, "O8": {"Vzz_1e21_V_per_m2": 13.7, "asymmetry": 0.03, "isotope": "17O", "quadrupole_coupling_size_MHz": 8.47, "highest_NQR_line_MHz": 2.54}, "O9": {"Vzz_1e21_V_per_m2": 13.3, "asymmetry": 0.42, "isotope": "17O", "quadrupole_coupling_size_MHz": 8.25, "highest_NQR_line_MHz": 2.4}, "O10": {"Vzz_1e21_V_per_m2": 14.9, "asymmetry": 0.09, "isotope": "17O", "quadrupole_coupling_size_MHz": 9.24, "highest_NQR_line_MHz": 2.77}, "O11": {"Vzz_1e21_V_per_m2": 14.4, "asymmetry": 0.22, "isotope": "17O", "quadrupole_coupling_size_MHz": 8.94, "highest_NQR_line_MHz": 2.66}}}, "structure": {"cell": {"a": 7.064, "b": 7.091, "c": 10.577, "alpha": 93.65, "beta": 104.86, "gamma": 109.51}, "sites": [["Sm", "2i", 0.1215, 0.4122, 0.2905], ["H", "2i", 0.1147, 0.2571, 0.9014], ["H", "2i", 0.1928, 0.0766, 0.8949], ["H", "2i", 0.1831, 0.006, 0.3098], ["H", "2i", 0.2953, 0.0815, 0.2033], ["I", "2i", 0.2838, 0.7319, 0.035], ["I", "2i", 0.2761, 0.3551, 0.6722], ["I", "2i", 0.3097, 0.8557, 0.5708], ["O", "2i", 0.0945, 0.6346, 0.1269], ["O", "2i", 0.0916, 0.8642, 0.629], ["O", "2i", 0.1072, 0.8125, 0.9124], ["O", "2i", 0.1508, 0.7465, 0.3989], ["O", "2i", 0.2281, 0.1218, 0.2656], ["O", "2i", 0.2181, 0.558, 0.7507], ["O", "2i", 0.2359, 0.2235, 0.8953], ["O", "2i", 0.2888, 0.4696, 0.523], ["O", "2i", 0.3991, 0.1194, 0.5458], ["O", "2i", 0.4449, 0.9742, 0.1373], ["O", "2i", 0.4445, 0.5467, 0.2379]], "relaxed_in": "r²SCAN+rVV10", "starting_structure": "a calculated one from the Materials Project"}, "ground_state": {"method": "r²SCAN+rVV10", "program": "our DFT code", "energy_above_hull_meV_per_atom": 0, "magnetic_order_without_4f_moments": "none"}, "notes_on_the_results": {"notes": ["In 10²¹ V/m², Vzz comes out as −4.66 (asymmetry 0.93) at Sm. That isn't given as a value, since the 4f electrons are frozen as a round shell, which leaves out their own gradient.", "By Löwdin's projections, I1's p orbital along the axis of Vzz holds 1.18 electrons, and the two across it 0.84 each on average; I2's p orbital along the axis of Vzz holds 1.14 electrons, and the two across it 0.83 each on average; I3's p orbital along the axis of Vzz holds 1.15 electrons, and the two across it 0.84 each on average. These counts move charge from anions to cations, so they compare only between sites with like neighbours, and to about 0.03 electron. In our tests such counts followed large changes of a gradient, but not always those of about 10%.", "Where the asymmetry is near 1, Vzz's sign and axis say little."]}, "run_times": {"this_property": ["Our DFT code, r²SCAN+rVV10 single point with electric field gradients (38 atoms, 90 k-points): 39 s on 16 vCPUs (AMD EPYC).", "Our DFT code, r²SCAN+rVV10 single point (38 atoms, 90 k-points): 53 s on 16 vCPUs (AMD EPYC).", "Together these used 25 vCPU-minutes."]}}